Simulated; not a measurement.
{"formula": "Pb0.238Ti0.762O2", "space_group": "P4_2/mnm", "property": "random alloy", "of": {"alloy": "Pb1-xTixO2", "x": 0.762}, "method": {"name": "r²SCAN on a special quasirandom cell of 126 atoms, at 0 K and without the entropy of mixing; the gap is HSE06's without spin–orbit coupling, self-consistent on one k-point, plus what a dense mesh adds in the end members, and with degenerate band edges averaged", "program": "The DFT code, and icet 4.0 for the arrangement", "known_error": "In our tests on seven alloys with a gap and no moments, whose interaction parameters were between 0 and 0.25 eV, those lay 0.03 eV from measured or fitted values on average, usually above."}, "notes": ["Those differ slightly, which adds to the error of any difference between the runs, and can by itself fail a check.", "The distances are means over each shared site's 6 nearest atoms.", "The formation energy is relative to ω-Ti (lower in r²SCAN than its usual form), fcc Pb and O₂ molecules.", "The TiO₂ on the hull lies 14 meV per atom below its usual form, which is in space group P4_2/mnm (COD 9001681)."], "caution": "Some of these results are doubtful; see the notes after them.", "structure": {"cell": {"a": 4.703, "c": 3.066}, "sites": [[{"Pb": 0.238, "Ti": 0.762}, "2a", 0, 0, 0], ["O", "4f", 0.3052, 0.3052, 0]], "relaxed_in": "r²SCAN", "starting_structure": "one between the relaxed PbO2 and TiO2, both begun in the structure of PbO2, which is a measured one from the Crystallography Open Database"}, "values": {"band_gap_eV": null, "end_members_gaps_in_this_structure_eV": {"TiO2": 3.38}, "mixing_energy_meV_per_atom": 38.7, "interaction_parameter_eV_per_shared_site": 0.641, "formation_energy_eV_per_atom": -2.714, "density_g_per_cm3": 5.77, "volume_Å3_per_atom": 11.3, "volume_above_vegards_law_percent": 0.7, "mean_nearest_neighbour_distances_Å": {"Pb–O": 2.14, "Ti–O": 1.98}}, "ground_state": {"method": "r²SCAN", "program": "dft", "energy_above_hull_meV_per_atom": 50}, "notes_on_the_results": {"notes": ["Its gap in HSE06 has no value. Taken as they stand, this cell's levels give 3.15 eV, but that is 0.6 eV above the line between the end members' gaps, and so small a cell probably lacks the clusters that would narrow it. The rise could instead come from a band edge that is a different state in each end member.", "PbO2 has no gap in this structure.", "By a learned potential, TiO2 would distort in this structure and gain 1 meV per atom. Its energy and volume leave that out, while the alloy's cell was free to distort, so the mixing energy may be too low, and the departure from Vegard's law may be the distortion's.", "Among measured and predicted phases the hull is of TiO2 (I4_1/amd) and PbO2 (P4_2/mnm), and lies 11 meV per atom below the end members in this structure, from which the mixing energy is taken.", "The structure is the supercell's average, in PbO2's symmetry, and the atoms lie up to 0.29 Å from its sites. A learned potential took the relaxation's first steps, and DFT finished it."]}, "run_times": {"this_property": ["r²SCAN single point, 5 runs (6 atoms): from 4 s (432 k-points) to 6 s (980 k-points) on 4 vCPUs, summing to 25 s.", "r²SCAN relaxation (6 atoms, 192 k-points, 6 steps): 8 s on 4 vCPUs (Intel Xeon Platinum 8375C).", "r²SCAN single point with band energies, 6 runs (6 atoms): from 3 s (21 k-points, bands at 7 k-points) to 11 s (504 k-points, bands at 776 k-points) on 4 vCPUs, summing to 32 s.", "r²SCAN single point with band energies (126 atoms, 1 k-point, bands at 13 k-points): 71 s on 16 vCPUs (Intel Xeon).", "r²SCAN single point with density of states (6 atoms, 250 k-points, 2,000-point k-mesh for the density of states): 20 s on 4 vCPUs (AMD EPYC 7R43).", "r²SCAN+SOC single point with density of states (6 atoms, 250 k-points, 2,000-point k-mesh for the density of states): 44 s on 4 vCPUs (AMD EPYC 9R45).", "r²SCAN+SOC single point with band energies (6 atoms, 250 k-points, bands at 12 k-points): 3 s on one H100 GPU.", "r²SCAN+SOC single point with band energies, 2 runs (6 atoms, 21 k-points, bands at 7 k-points): 5 to 6 s each on 4 vCPUs (Intel Xeon).", "r²SCAN+SOC single point with band energies (126 atoms, 1 k-point, bands at 2 k-points): 4.1 min on 16 vCPUs (Intel Xeon).", "The learned potential PET-MAD, first guess at the structure, which DFT may not use (6 atoms): 11 s on 4 vCPUs (AMD EPYC).", "r²SCAN single point, 5 runs (6 atoms): from 3 s (168 k-points) to 14 s (90 k-points, spin-polarised) on 4 vCPUs (Intel Xeon), summing to 36 s.", "r²SCAN relaxation, 3 runs (6 atoms): from 7 s (90 k-points, 2 steps) to 8 s (54 k-points, 7 steps) on 4 vCPUs (Intel Xeon), summing to 23 s.", "r²SCAN relaxation (126 atoms, 2×2×2 k-mesh, 7 steps): 2.0 min on 16 vCPUs (Intel Xeon).", "r²SCAN single point with band energies, 2 runs (6 atoms, 144 k-points): 5 s (bands at 13 k-points) and 8 s (bands at 106 k-points) on 4 vCPUs (Intel Xeon).", "The learned potential PET-MAD, relaxations of the shaken end members, with the choice of their supercell (126 atoms): 67 s on 4 vCPUs (AMD EPYC).", "HSE06 single point with band energies (6 atoms, 250 k-points, bands at 7 k-points): 2.6 min on 16 vCPUs (Intel Xeon).", "HSE06 single point with band energies, 3 runs (6 atoms, bands at 7 k-points): from 6 s (21 k-points) to 21 s (200 k-points) on 16 vCPUs (Intel Xeon), summing to 36 s.", "icet and the learned potential PET-MAD, search for a special quasirandom structure, and its relaxation to start DFT from (126 atoms): 83 s on 4 vCPUs (AMD EPYC).", "HSE06 single point with unfolded bands, 2 runs (126 atoms, 1 k-point, bands at 2 k-points): 27 to 46 min each on 16 vCPUs (Intel Xeon).", "Together these used 23 vCPU-hours and 3 s of an H100.", "Of these, the runs added for a random alloy's supercell (methods run: r²SCAN, a learned potential, HSE06, r²SCAN+SOC) used 23 vCPU-hours.", "A calculation may also rest on runs that weren't added for it.", "Its runs, timed or not, include those on its pure end members."]}}